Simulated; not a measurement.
{"material": "amorphous SiO₂/largely crystalline HfO₂ with an oxide layer of 50% Al and 50% Sc", "family": "dipole layers between amorphous silica and largely crystalline hafnia", "design": {"dopant": "Sc", "codopant": "Al", "share": 50}, "added_cations_1e14_per_cm2": {"Al": 3.63, "Sc": 3.63}, "method": "Learned potentials made this structure. NEP89 quenched the two films, and PET-MAD relaxed them, and then, with every mass set to 25 u, melted the middle of the stack at 5000 K, held it at 3200 K for 4.5 ps, cooled it to 1400 K in 9 ps and then to 100 K, and relaxed it. r²SCAN at 500 eV (PAW, Γ point, dipole correction) then relaxed it for up to 12 steps, towards 0.12 eV/Å. Atoms tagged 0 stayed where the potentials put them, and those tagged 2 moved as one body. The undoped stacks' and crystalline oxides' values were calculated beforehand in the DFT code, with the same PAW files. A threshold shift is the vacuum step of a blank, which is the same stack with a layer of HfO₂, less this stack's.", "check_against_measurements": "This method missed its check: for six elements, differences between mean shifts were 0.32 V off, where 0.25 was allowed and predicting no change gives 0.44. That supports a large change's direction, and not its size. The other quantities are unchecked. Measured with Al alone, in other stacks: +40 mV for each 10¹⁴/cm² (Suarez-Segovia et al., IEEE Electron Device Letters), and +0.12 V for 0.56 nm of its oxide (Zheng et al., IEEE Transactions on Electron Devices, 2022). Measured with Sc alone, in other stacks: −0.05 V for a whole film of its oxide, with fixed charge taken out (Adachi et al., ECS Transactions 11(4), 157, 2007).", "limits": "There is no silicon channel, gate metal or fixed charge, and the layer was put at the interface by hand. The potentials have no explicit long-range electrostatics. PET-MAD's energies favour large dipoles more than r²SCAN's do, so it probably exaggerates differences between layers. The slab's free faces can set its gap. The melt's height is fixed by an assumed volume for each oxide, which the added thickness mostly repeats.", "note": "This is one small glass. Its step scatters from glass to glass by 0.6 to 1.2 V, depending on the layer, so only the mean of many is a prediction. A state's shares are as the DFT code divides it among the atoms, and another division would give other shares.", "zero_of_the_shifts": "The blank only adds HfO₂ to HfO₂, which should shift nothing, yet its vacuum step lies 0.26 ± 0.05 V from that of the stack with no layer, for an unknown cause. So the zero of these shifts is unsure by about that much, and those from the blank were mostly more negative than the measured ones. This layer's mean shift is negative from the blank and positive from the stack with no layer, so the calculation doesn't show which way it moves a threshold.", "threshold_shift_of_all_cells_V": {"mean": -0.108, "standard_error": 0.071, "cells": 127, "mean_from_the_stack_with_no_layer": 0.156}, "r2SCAN": {"vacuum_step_hafnia_less_silica_eV": -1.439, "slab_gap_eV": 4.343, "highest_filled_state_shares": {"Si": 0.0, "O": 0.94, "Hf": 0.06, "Al": 0.0, "Sc": 0.0}, "lowest_empty_state_shares": {"Si": 0.01, "O": 0.4, "Hf": 0.36, "Al": 0.01, "Sc": 0.23}, "threshold_shift_V": 0.172, "largest_force_left_eV_per_angstrom": 0.103, "dopants": {"Al": {"effective_coordination_number": 3.94, "oxygen_bond_angstrom": 1.762, "share_of_its_oxygens_on_Si": 0.29, "share_of_its_oxygens_on_Hf": 0.57}, "Sc": {"effective_coordination_number": 4.75, "oxygen_bond_angstrom": 2.079, "share_of_its_oxygens_on_Si": 0.5, "share_of_its_oxygens_on_Hf": 0.38}}, "Si_O_Si_bridges": 43, "oxygens_on_one_Si": 10, "O_O_bonds": 0}, "structure_from_the_learned_potentials": {"cell_angstrom": [10.5, 10.5, 29.0], "elements": "Si O Si O O O O O O Si O O Si O O O Si O O O Si O O O Si O O O O O Si O Si Si Si Si Si Si O O O O O Si Si O O O Si O O Si O Si Si O O Si O Si O O O O Si O O O O O Si O O O O Hf O O O O Hf O O Hf O Hf Hf O O O O O Hf O Hf O Hf O Hf Hf Hf O Hf O Hf O Hf O Hf O O Hf O O Hf O Hf O O O O O O Hf Hf Hf Hf O O O O Hf O O O O O O O O O Hf O O Al O Sc Sc Sc O O O O Al O O O Sc O O Al Al O O", "tags": "11010110011110111000000011111010111100011100100100101001100110111001000112222112122212121111211211121212221122211211221112111221122222221111221211111111111111111111", "positions_angstrom": [[8.26, 4.831, 13.326], [8.388, 1.606, 12.966], [9.562, 9.841, 6.778], [0.169, 7.552, 12.55], [8.583, 8.67, 6.17], [9.3, 5.78, 14.066], [10.462, 1.92, 11.353], [3.155, 3.699, 8.333], [9.185, 4.072, 6.073], [2.442, 4.248, 11.11], [1.94, 0.264, 10.42], [10.246, 9.889, 11.552], [7.447, 8.292, 10.032], [2.905, 9.26, 8.066], [1.351, 0.69, 13.118], [5.802, 3.32, 10.27], [2.542, 9.354, 9.733], [1.441, 1.63, 7.768], [7.373, 2.01, 6.252], [2.531, 6.176, 7.783], [7.741, 3.559, 6.704], [5.068, 5.57, 8.062], [2.299, 7.861, 5.842], [6.284, 1.317, 8.524], [0.831, 0.582, 11.585], [1.544, 3.298, 10.103], [9.035, 8.023, 10.387], [3.601, 3.29, 11.783], [5.643, 9.869, 12.613], [8.574, 0.166, 7.795], [5.271, 10.024, 11.057], [7.752, 3.458, 8.36], [0.844, 0.439, 14.65], [6.924, 2.542, 9.395], [4.976, 2.546, 11.453], [7.13, 2.21, 13.759], [7.122, 0.737, 7.268], [2.515, 6.272, 6.165], [0.587, 4.054, 7.788], [0.602, 1.773, 15.501], [2.028, 8.868, 18.334], [3.267, 5.386, 10.215], [2.121, 0.061, 5.864], [1.067, 1.28, 6.2], [6.602, 7.204, 12.721], [4.037, 5.784, 5.688], [10.129, 0.573, 5.865], [1.339, 8.286, 10.178], [3.575, 5.255, 8.617], [0.416, 9.106, 7.29], [5.366, 7.541, 13.793], [7.108, 8.424, 6.869], [6.928, 5.635, 12.919], [5.492, 5.781, 6.502], [1.964, 9.177, 6.739], [6.672, 9.712, 10.243], [4.779, 1.059, 10.88], [1.657, 3.068, 8.505], [7.347, 8.009, 8.428], [8.981, 2.391, 11.662], [6.572, 7.365, 11.1], [6.373, 9.893, 6.709], [1.536, 4.835, 12.275], [8.872, 3.963, 12.101], [10.476, 8.341, 11.126], [0.985, 2.749, 5.49], [1.237, 5.369, 5.617], [8.036, 2.015, 10.434], [6.233, 7.219, 6.236], [6.572, 4.59, 6.176], [0.334, 4.105, 6.188], [4.002, 9.144, 10.453], [7.622, 6.77, 19.85], [2.399, 8.013, 21.689], [0.636, 3.079, 23.504], [4.148, 6.899, 21.976], [5.894, 5.493, 21.49], [0.664, 1.046, 19.731], [4.086, 1.414, 19.843], [7.652, 0.272, 23.441], [5.952, 10.386, 19.382], [4.144, 3.083, 23.502], [0.643, 0.27, 23.447], [4.142, 1.648, 21.978], [9.257, 1.203, 17.39], [0.648, 6.896, 21.982], [9.319, 5.306, 19.412], [7.64, 3.082, 23.5], [7.751, 4.198, 19.738], [1.029, 4.387, 15.53], [9.354, 6.604, 17.837], [4.119, 4.122, 19.564], [9.39, 4.232, 23.077], [7.805, 9.452, 19.377], [6.067, 5.169, 19.448], [2.386, 0.236, 21.492], [9.225, 0.431, 19.288], [5.805, 8.648, 18.142], [6.759, 4.546, 16.406], [2.39, 4.231, 23.077], [2.468, 0.101, 19.347], [5.892, 2.764, 21.682], [0.629, 7.525, 17.53], [4.141, 5.523, 23.444], [0.638, 1.646, 21.975], [4.154, 8.331, 23.504], [7.747, 7.955, 18.013], [0.679, 6.491, 19.784], [5.893, 4.233, 23.071], [7.648, 8.332, 23.502], [5.899, 8.016, 21.681], [3.911, 7.899, 18.376], [0.35, 4.074, 18.748], [9.391, 5.492, 21.496], [2.243, 5.02, 19.265], [2.852, 6.013, 14.543], [9.401, 9.484, 23.073], [9.402, 8.014, 21.689], [4.272, 6.587, 19.787], [3.15, 0.646, 17.504], [4.095, 9.401, 19.741], [0.653, 8.329, 23.51], [4.587, 2.764, 15.988], [4.258, 2.594, 18.186], [0.004, 3.214, 16.802], [7.643, 1.648, 21.971], [5.901, 9.481, 23.072], [6.701, 6.136, 17.597], [9.803, 9.188, 17.801], [5.896, 0.239, 21.49], [7.639, 5.524, 23.449], [7.648, 6.899, 21.976], [4.145, 0.272, 23.446], [2.389, 2.76, 21.692], [9.397, 0.239, 21.486], [2.384, 5.488, 21.494], [2.419, 6.323, 17.766], [5.974, 3.695, 17.948], [2.568, 3.581, 17.619], [7.781, 9.069, 16.126], [0.642, 5.521, 23.454], [2.4, 9.482, 23.078], [7.585, 1.366, 19.882], [9.39, 2.766, 21.684], [5.477, 1.261, 16.036], [9.897, 10.088, 14.8], [6.336, 9.483, 14.371], [0.985, 5.734, 13.929], [9.586, 8.018, 14.194], [4.766, 10.359, 15.336], [8.725, 4.042, 16.761], [7.733, 8.186, 13.382], [3.844, 8.137, 16.272], [9.146, 10.207, 16.423], [0.39, 7.385, 15.583], [1.878, 9.917, 15.293], [7.545, 3.701, 14.388], [3.126, 4.345, 15.774], [5.772, 1.05, 17.749], [5.85, 2.489, 12.834], [4.266, 6.886, 15.038], [3.311, 9.89, 16.169], [5.006, 5.425, 15.726], [6.897, 1.194, 14.986]]}, "structure_after_r2SCAN": {"cell_angstrom": [10.5, 10.5, 29.0], "elements": "Si O Si O O O O O O Si O O Si O O O Si O O O Si O O O Si O O O O O Si O Si Si Si Si Si Si O O O O O Si Si O O O Si O O Si O Si Si O O Si O Si O O O O Si O O O O O Si O O O O Hf O O O O Hf O O Hf O Hf Hf O O O O O Hf O Hf O Hf O Hf Hf Hf O Hf O Hf O Hf O Hf O O Hf O O Hf O Hf O O O O O O Hf Hf Hf Hf O O O O Hf O O O O O O O O O Hf O O Al O Sc Sc Sc O O O O Al O O O Sc O O Al Al O O", "tags": "11010110011110111000000011111010111100011100100100101001100110111001000112222112122212121111211211121212221122211211221112111221122222221111221211111111111111111111", "positions_angstrom": [[8.39, 4.532, 13.209], [8.431, 1.314, 12.74], [9.562, 9.841, 6.778], [0.193, 7.346, 12.452], [8.583, 8.67, 6.17], [9.371, 5.465, 14.045], [10.633, 1.733, 11.351], [3.155, 3.699, 8.333], [9.185, 4.072, 6.073], [2.498, 4.158, 11.092], [2.033, 0.13, 10.336], [10.33, 9.726, 11.479], [7.51, 8.187, 10.014], [2.905, 9.26, 8.066], [1.591, 0.381, 13.008], [5.948, 3.196, 10.372], [2.603, 9.217, 9.704], [1.441, 1.63, 7.768], [7.373, 2.01, 6.252], [2.531, 6.176, 7.783], [7.741, 3.559, 6.704], [5.068, 5.57, 8.062], [2.299, 7.861, 5.842], [6.284, 1.317, 8.524], [0.957, 0.372, 11.525], [1.548, 3.261, 10.094], [9.092, 7.89, 10.316], [3.662, 3.168, 11.714], [5.66, 9.647, 12.571], [8.574, 0.166, 7.795], [5.308, 9.868, 11.022], [7.752, 3.458, 8.36], [1.142, -0.007, 14.518], [7.014, 2.48, 9.394], [5.021, 2.377, 11.438], [7.214, 1.879, 13.606], [7.122, 0.737, 7.268], [2.515, 6.272, 6.165], [0.587, 4.054, 7.788], [0.982, 1.29, 15.438], [2.329, 8.26, 18.188], [3.294, 5.338, 10.222], [2.121, 0.061, 5.864], [1.067, 1.28, 6.2], [6.722, 6.866, 12.538], [4.037, 5.784, 5.688], [10.129, 0.573, 5.865], [1.412, 8.138, 10.131], [3.575, 5.255, 8.617], [0.416, 9.106, 7.29], [5.516, 7.169, 13.63], [7.108, 8.424, 6.869], [7.087, 5.307, 12.688], [5.492, 5.781, 6.502], [1.964, 9.177, 6.739], [6.755, 9.608, 10.284], [4.813, 0.903, 10.841], [1.657, 3.068, 8.505], [7.347, 8.009, 8.428], [9.126, 2.162, 11.531], [6.617, 7.155, 10.951], [6.373, 9.893, 6.709], [1.588, 4.689, 12.268], [9.06, 3.716, 12.002], [10.533, 8.173, 11.064], [0.985, 2.749, 5.49], [1.237, 5.369, 5.617], [8.233, 1.869, 10.248], [6.233, 7.219, 6.236], [6.572, 4.59, 6.176], [0.334, 4.105, 6.188], [4.069, 8.974, 10.399], [7.92, 6.166, 19.669], [2.707, 7.365, 21.507], [0.944, 2.431, 23.322], [4.456, 6.251, 21.794], [6.201, 4.844, 21.308], [0.974, 0.439, 19.581], [4.388, 0.791, 19.676], [7.96, -0.376, 23.259], [6.254, 9.808, 19.187], [4.452, 2.435, 23.32], [0.95, -0.378, 23.265], [4.449, 1.0, 21.796], [9.566, 0.666, 17.255], [0.956, 6.248, 21.8], [9.583, 4.717, 19.233], [7.947, 2.434, 23.318], [8.034, 3.597, 19.555], [1.222, 3.947, 15.514], [9.652, 6.047, 17.665], [4.4, 3.509, 19.445], [9.698, 3.584, 22.895], [8.104, 8.847, 19.189], [6.348, 4.564, 19.277], [2.694, -0.412, 21.31], [9.541, -0.18, 19.129], [6.113, 8.087, 17.918], [6.979, 4.011, 16.248], [2.698, 3.583, 22.896], [2.765, -0.516, 19.185], [6.199, 2.116, 21.5], [0.933, 6.945, 17.38], [4.448, 4.875, 23.262], [0.946, 0.998, 21.793], [4.462, 7.683, 23.322], [8.039, 7.372, 17.83], [0.988, 5.896, 19.595], [6.201, 3.585, 22.89], [7.955, 7.684, 23.32], [6.206, 7.368, 21.499], [4.233, 7.312, 18.186], [0.605, 3.478, 18.616], [9.699, 4.844, 21.315], [2.541, 4.432, 19.104], [3.052, 5.533, 14.484], [9.709, 8.836, 22.891], [9.709, 7.366, 21.507], [4.559, 5.974, 19.593], [3.385, 0.095, 17.354], [4.413, 8.793, 19.542], [0.96, 7.681, 23.328], [4.8, 2.283, 15.867], [4.506, 2.022, 18.051], [0.224, 2.662, 16.707], [7.951, 1.0, 21.789], [6.208, 8.833, 22.89], [6.972, 5.577, 17.442], [10.15, 8.658, 17.665], [6.203, -0.409, 21.308], [7.947, 4.876, 23.267], [7.955, 6.251, 21.795], [4.452, -0.376, 23.264], [2.697, 2.112, 21.51], [9.704, -0.409, 21.304], [2.692, 4.84, 21.312], [2.733, 5.701, 17.551], [6.221, 3.132, 17.783], [2.811, 3.005, 17.525], [8.18, 8.495, 15.917], [0.95, 4.873, 23.272], [2.707, 8.833, 22.896], [7.886, 0.744, 19.698], [9.698, 2.118, 21.502], [5.698, 0.793, 15.89], [10.179, 9.686, 14.656], [6.532, 9.123, 14.176], [1.123, 5.359, 14.033], [9.67, 7.636, 14.127], [5.019, 9.86, 15.25], [8.947, 3.486, 16.618], [7.862, 7.852, 13.174], [4.073, 7.627, 16.118], [9.492, 9.675, 16.292], [0.627, 6.953, 15.442], [2.177, 9.413, 15.049], [7.685, 3.363, 14.225], [3.337, 3.921, 15.73], [6.038, 0.503, 17.58], [5.85, 2.215, 12.84], [4.492, 6.409, 14.867], [3.549, 9.365, 16.016], [5.262, 4.963, 15.554], [7.086, 0.818, 14.813]]}, "run_times": ["melt and quench of 2 cells with the learned potential PET-MAD, 64 runs (164 atoms): 2,060 to 5,225 s each on 4 vCPUs (AMD EPYC, Intel Xeon).", "r²SCAN relaxation, 128 runs (164 atoms): 98 to 963 s each on 16 vCPUs (AMD EPYC, Intel Xeon).", "HSE06 single point, 4 runs (164 atoms): 377 to 1,376 s each on 16 vCPUs (AMD EPYC, Intel Xeon)."]}